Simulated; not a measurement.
{"formula": "TiVN2", "space_group": "P4/mmm", "property": "dilute substitutional solute", "of": {"solute": "Rh"}, "method": {"name": "r²SCAN supercell, relaxed in a fixed cell and corrected for its strain", "program": "dft", "known_error": "In pure non-magnetic metals, plain r²SCAN missed 22 measured heats of solution by 0.13 eV on average and up to 0.5, 32 changes of volume by 0.6 Å³ and up to 3.8, with transition metals' the worst, and 18 bindings with a vacancy by 0.07 eV and up to 0.2, and all three heats at saturation were 0.3 to 0.7 eV too high; no compound was checked; no magnet was checked in this functional."}, "notes": ["Those differ slightly, which adds to the error of any difference between the runs, and can by itself fail a check.", "One atom of Rh took the place of one of V or Ti or N in an antiferromagnetic supercell of 96 atoms that repeats every 10.3 Å, and the atoms were relaxed in the fixed cell. Each of four unlike sites was calculated.", "No site between the atoms was calculated. Each relaxation kept its starting symmetry, so a lower form with less would have been missed. Zero-point motion and the entropy of vibrations are left out.", "An element's sites are numbered in the order in which the structure lists them.", "The remaining notes are on the crystal's structure and ground state.", "r²SCAN can give a metal moments that are too large, or that the real one lacks, and can choose the wrong order."], "caution": "The crystal's structure or ground state is in some doubt; see the notes after the results.", "structure": {"cell": {"a": 2.975, "c": 4.195}, "sites": [["Ti", "1a", 0, 0, 0], ["V", "1d", 0.5, 0.5, 0.5], ["N", "1b", 0, 0, 0.5], ["N", "1c", 0.5, 0.5, 0]], "relaxed_in": "r²SCAN", "starting_structure": "an ordered model of a disordered alloy, made by putting other elements into a structure from the Materials Project or the Crystallography Open Database and relaxing it with the learned potential PET-OMat"}, "values": {"replaces": "V", "heat_of_solution_from_its_element_eV": 2.6, "chemical_potential_of_the_replaced_atom_for_that_heat_from_its_element_eV": -1.68, "heat_of_solution_at_saturation_eV": 2.6, "change_of_volume_Å3_per_solute_atom": 2.6, "solute_moment_μB": 0.6}, "ground_state": {"method": "r²SCAN", "program": "dft", "energy_above_hull_meV_per_atom": 25, "magnetic_order": "antiferromagnetic"}, "notes_on_the_results": {"notes": ["Its heat of solution on V is 2.60 eV, counted from fcc Rh (space group Fm-3m). That is for the growth of the host that favours the solute most, with a chemical potential, counted from the element at 0 K, of −1.68 eV for V, in equilibrium with N₂ gas at 1000 K and 1 bar and solid TiN from the Materials Project. It would be 2.89 eV on Ti, 4.11 eV on N1 and 4.83 eV on N2, in the growth that favours each. So those differences aren't site preferences. In a growth in which the host is poorest in V, the Rh prefers the site of V to that of Ti by 0.29 eV. In a growth in which the host is poorest in Ti, the Rh prefers the site of V to that of Ti by 0.29 eV. In a growth in which the host is poorest in N, the Rh prefers the site of V to that of Ti by 0.29 eV. None of the compounds of Rh that were calculated would form first in that growth, so the heat at saturation is the same. The higher that is, the less dissolves. The host lies 25 meV per atom above its competing phases, which set the chemical potentials. Its own atoms' are on average that much higher, and one element's may be several times that, which would shift the heats.", "Relaxing moves the nearest atoms: 6 N by 0.06 Å outwards on average. By the cell's stress and the host's bulk modulus, each atom of Rh would swell the crystal by 2.6 Å³, or 28% of a mean atom's volume. The Rh has a moment of 0.61 μB. A real solute's may fluctuate or be screened, which this calculation can't show, and its size and heat depend on it. The cell has a net moment of 2.90 μB, along the solute's.", "The remaining notes are on the crystal's structure and ground state.", "In its magnetic order, a distortion strains the crystal by up to 0.3%, which is averaged out in the structure that is given."]}, "run_times": {"this_property": ["Choice of a supercell: 3 s on 16 vCPUs (AMD EPYC).", "r²SCAN single point, 14 runs (spin-polarised): from 13 s (8 atoms, 2,304 k-points) to 8.8 min (96 atoms, 192 k-points) on 16 vCPUs (AMD EPYC), summing to 41 min.", "r²SCAN relaxation in a fixed cell, 8 runs (96 atoms, 3×3×3 k-mesh, spin-polarised): from 2.1 min to 4.4 min (both of those: 6 steps) on 16 vCPUs (AMD EPYC), summing to 23 min.", "r²SCAN single point (96 atoms, 3×3×3 k-mesh, spin-polarised): 3.4 min on 16 vCPUs (AMD EPYC).", "Together these used 18 vCPU-hours.", "Its runs, timed or not, include those on the perfect crystal, but not any shared ones behind its elements' energies and its competing phases."]}}